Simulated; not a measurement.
{"material": "amorphous Sn₅₉Al₂₇In₁₄ oxide", "family": "amorphous oxide semiconductors", "design": {"base": "Sn", "second": "Al", "second_percent": 27, "third": "In", "third_percent": 14, "fourth": null, "fourth_percent": 0}, "nominal_atomic_percent": {"Al": 9.66, "In": 5.01, "O": 64.22, "Sn": 21.11}, "method": "The learned potential PET-MAD-S 1.6 cooled 6 melts of about 100 atoms (starting temperature 3500 to 3700 K) at 76 to 82 K/ps, with its pressure corrected to DFT's, to 45% of their starting temperature, and then to 300 K in a few ps. r²SCAN+rVV10 then relaxed each glass's atoms and volume at 0 K. Springs kept the hot anions from pairing. So fast a quench leaves more disorder than a real glass has, and the composition may really crystallise or unmix. VASP then calculated the cells in r²SCAN+rVV10 at one k-point, without spin. A cell counts as relaxed if no force is over 0.15 eV/Å. A learned potential proposes how the ions follow a strain or a field, and directions in which it slides are pinned. That can leave one cell's modulus a fifth too high. The moduli are Voigt's averages, an upper bound. Neighbours are counted within 1.32 times the cation's usual distance to its three nearest anions, and their means are over the cations. The mean bond length averages each kind of bond's median. The formation energy is from the elements' crystals and molecules, whose runs had their own cutoff and k-meshes, with no correction. The electrons' responses are plain r²SCAN's. ε∞ is from our DFT code, by perturbation theory on a 3×3×3 mesh, with the cells as VASP had relaxed them. The ions' part of κ is VASP's, with Born charges from a finite field at one k-point. The spectrum is VASP's, of independent electrons on a 3×3×3 mesh, with the empty bands raised by HSE06's shift. Tauc's line is fitted where α is 30,000 to 200,000 per cm, and no gap is given where it ends well below the cells' lowest transitions. The index is at 633 nm, from our DFT code's ε∞, with that spectrum's dispersion.", "check_against_measurements": {"summary": "Against measurements on dense films and bulk glasses of oxides and oxynitrides, this method's mean error, and its root-mean-square error in a change, were: density 1% low and 5% (45 cases); Young's modulus 18% low and 21% (29 cases); index 1% high and 3% (34 cases); dielectric constant κ 3% low and 37% (76 cases); Tauc gap 13% low and 23% (31 cases, and 1 with no value). Over amorphous materials of all sorts, they were 1% high and 2% for 50 bond lengths, and 1% high and 13% for 53 coordination numbers. No formation energy or thermal conductivity was compared. Those cases had ε∞ from VASP's finite field at one k-point, so the index and κ with our DFT code's ε∞ haven't been compared with measurements.", "properties": {"density": {"bar": "met", "least_change_taken_as_resolved": "12%"}, "Young's modulus": {"bar": "missed, with an error in a change of 21% (23% among films), against a bar of 11% and 64% for predicting no change", "least_change_taken_as_resolved": "26%"}, "refractive index": {"bar": "missed, with an error in a change of 4.1% among films, against a bar of 3.5% and 19% for predicting no change", "least_change_taken_as_resolved": "7%"}, "dielectric constant κ": {"bar": "missed, with an error in a change of 37% (45% among films), against a bar of 15% and 90% for predicting no change", "least_change_taken_as_resolved": "57%"}, "mean bond length": {"bar": "missed, with an error in a change of 2.7% among films, against a bar of 2% and 22% for predicting no change", "least_change_taken_as_resolved": "4%"}, "mean coordination number": {"bar": "missed, with an error in a change of 13% (15% among films), against a bar of 10% and 69% for predicting no change", "least_change_taken_as_resolved": "17%"}}}, "density_g_per_cm3": {"mean": 5.92, "standard_error": 0.054, "cells": 6}, "youngs_modulus_gpa": {"mean": 142.794, "standard_error": 2.734, "cells": 6}, "refractive_index": {"mean": 2.024, "standard_error": 0.011, "cells": 4}, "static_dielectric_constant": {"mean": 12.875, "standard_error": 0.563, "cells": 4}, "mean_coordination": {"mean": 5.519, "standard_error": 0.039, "cells": 6}, "mean_bond_length_angstrom": {"mean": 2.021, "standard_error": 0.003, "cells": 6}, "formation_energy_ev_per_atom": {"mean": -2.113, "standard_error": 0.012, "cells": 6}, "reuss_lower_bound_on_youngs_modulus_gpa": 136.65, "neighbours": {"Al": {"O": {"number": 4.914, "median_distance_angstrom": 1.846}}, "In": {"O": {"number": 5.667, "median_distance_angstrom": 2.151}}, "O": {"Al": {"number": 0.742, "median_distance_angstrom": 1.846}, "In": {"number": 0.443, "median_distance_angstrom": 2.151}, "Sn": {"number": 1.891, "median_distance_angstrom": 2.058}}, "Sn": {"O": {"number": 5.762, "median_distance_angstrom": 2.058}}}, "notes_on_the_results": {"remarks": ["HSE06's highest filled and lowest empty levels at Γ, which may be a defect's, lie 2.80, 2.68, 2.91, 2.70 eV apart in the cells. It puts the six levels on each side of the gap 1.15 eV further apart, on average, than r²SCAN does.", "No Tauc gap is given, since the fitted line ends below the cells' lowest transitions.", "The cells' own indices are 2.045, 2.014, 1.999, 2.037, and those cells' mean density is 5.938 g/cm³."]}, "run_times": ["r²SCAN response to a field in our DFT code, 4 runs (98 to 103 atoms): 25 to 35 s each on one H100."]}